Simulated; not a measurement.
{"formula": "LaIr2Al3", "space_group": "C2/m", "property": "orbital make-up of the electronic states", "method": {"name": "r²SCAN, with Löwdin's projections of the states", "program": "our DFT code", "known_error": "In our tests on 61 crystals, our DFT code and VASP agreed within 0.05 eV on a centre and 1 point on a share nine times in ten, but another choice of orbitals often changes a share by 10 to 60% of itself, and typically moves a centre by 0.1 eV, or by 0.3 for an early metal's d and 0.7 for a metal's p."}, "notes": ["Our DFT code projects the states on free atoms' orbitals, made orthogonal by Löwdin's method, and our own script averages over energy, so counts and shares are approximate.", "A shell's centre is the mean energy of the middle 80% of its filled states, over all its element's atoms, and its marks are the means around their 10% and 90% points. Its count includes its share of the bonds, so a formally empty shell has one too.", "Energies are from the Fermi level, and states are counted down to −12 eV, or −17 for La 5d and Al 3p. A shell may have gaps between its marks, so its centre is a mean and needn't be a level. Weight in a distant band can pull a mark far out, and the centre too.", "Densities of states are of both spins, and are converged to about 5%, except beside narrow peaks and in dips. Those at the Fermi level are averaged over about 0.1 eV, so beside a steep edge they take in its tail.", "The rest of the states lies in shells that aren't named, such as most elements' outer s, or in no orbital, as between the atoms. Most metals' empty p shells aren't projected on, so their neighbours' counts and shares take in part of that weight.", "The d shell of La is wide enough to take in part of the neighbours' states, so its weight in the filled states and at the Fermi level can be too high.", "The f shell of La is empty in the free atom, so its count is mixed in from other states, and its weight in the filled states and at the Fermi level depends much on the projection.", "These states are calculated without spin–orbit coupling, which would split Ir 5d."], "structure": {"cell": {"a": 16.507, "b": 4.149, "c": 10.091, "beta": 105.91}, "sites": [["La", "2a", 0, 0, 0], ["La", "4i", 0.1615, 0, 0.713], ["Ir", "4i", 0.1902, 0, 0.1292], ["Ir", "4i", 0.3633, 0, 0.5446], ["Ir", "4i", 0.474, 0, 0.2284], ["Al", "2d", 0, 0.5, 0.5], ["Al", "4i", 0.0491, 0, 0.3441], ["Al", "4i", 0.2166, 0, 0.398], ["Al", "4i", 0.3226, 0, 0.0302], ["Al", "4i", 0.3707, 0, 0.7885]], "relaxed_in": "r²SCAN", "starting_structure": "a calculated one from the Alexandria database"}, "values": {"filled_shells": {"La 5d": {"electrons_per_atom": 2.1, "centre_eV": -2.72, "lower_mark_eV": -6.1, "upper_mark_eV": -0.4}, "La 4f": {"electrons_per_atom": 0.2, "centre_eV": -1.89, "lower_mark_eV": -4.2, "upper_mark_eV": -0.2}, "Ir 5d": {"electrons_per_atom": 8.2, "centre_eV": -2.84, "lower_mark_eV": -4.9, "upper_mark_eV": -1.4}, "Al 3p": {"electrons_per_atom": 2.1, "centre_eV": -3.71, "lower_mark_eV": -7.9, "upper_mark_eV": -0.5}}, "states_at_the_fermi_level_per_eV_per_atom": 0.47, "mean_states_per_eV_per_atom_in_ranges_from_the_fermi_level": {"−1.5 to 0 eV": 0.47, "−0.3 to 0 eV": 0.57, "0 to 0.3 eV": 0.43, "0 to 1.5 eV": 0.47}, "shares_at_the_fermi_level_percent": {"Al 3p": 35, "Ir 5d": 27, "La 5d": 21, "La 4f": 3, "the rest": 14}, "states_at_the_fermi_level_per_eV_per_atom_of_its_element": {"La 5d": 0.58, "La 4f": 0.077, "Ir 5d": 0.38, "Al 3p": 0.33}}, "ground_state": {"method": "r²SCAN", "program": "our DFT code", "energy_above_hull_meV_per_atom": 46, "magnetic_order": "none"}, "notes_on_the_results": {"notes": ["Within 1.5 eV of the Fermi level the density of states, per eV and atom and averaged over about 0.1 eV, is highest (0.61) at −0.20 eV. Within 1.5 eV of the Fermi level it is lowest (0.38) at the upper end of that range.", "The remaining notes are on the crystal's structure and ground state.", "Another structure of this formula, one from Alexandria in space group Cmcm, lies 35 meV per atom below the crystal."]}, "run_times": {"this_property": ["Our DFT code, r²SCAN single point with density of states (18 atoms, 324 k-points, 1,792-point k-mesh for the density of states): 3.7 min on 16 vCPUs (Intel Xeon)."]}}